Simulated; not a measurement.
{"formula": "SrSnSi3O9", "space_group": "P-6c2", "property": "large polarons", "method": {"name": "r²SCAN, by Fröhlich's model and Feynman's solution of it, from the band masses, the Born charges and the vibrations at Γ", "program": "dft", "known_error": "In our tests on six simple semiconductors and halides, the electrons' coupling lay within 20% of the value that follows from measurements in five (listed by Devreese, arXiv:cond-mat/0004497) and was half of it in CuCl (whose measured phonon we took from memory), and holes, edges of d or f bands and compounds of Pb, Bi or Po weren't tested."}, "notes": ["Spin–orbit coupling is left out. Where an edge is made of the levels of Sn, other than s levels, it can change that carrier's mass severalfold, and the other values change with the mass.", "Masses are in electron masses, at the polar phonons' energy from each band edge, and α is the Fröhlich coupling. The model leaves out short-range forces, which can trap a carrier whatever its α.", "The remaining notes are on the crystal's structure and ground state.", "The gap in r²SCAN is typically 20 to 30% too narrow, by our tests."], "caution": "Some of these results are doubtful; see the notes after them.", "values": {"electron_frohlich_coupling": 2.74, "electron_polaron_binding_meV": 164, "electron_polaron_mass_m_e": 0.88, "hole_frohlich_coupling": null, "hole_polaron_binding_meV": null, "hole_polaron_mass_m_e": null, "mean_longitudinal_polar_phonon_meV": 57}, "structure": {"cell": {"a": 6.614, "c": 9.902}, "sites": [["Sr", "2a", 0, 0, 0], ["Sn", "2c", "1/3", "2/3", 0], ["Si", "6k", 0.4379, 0.0497, 0.25], ["O", "6k", 0.4157, 0.2852, 0.25], ["O", "12l", 0.0873, 0.3969, 0.1135]], "relaxed_in": "r²SCAN", "starting_structure": "a guess, made by putting other elements into another crystal's structure, and relaxing or resizing it with learned potentials"}, "ground_state": {"method": "r²SCAN", "program": "dft", "energy_above_hull_meV_per_atom": 0, "magnetic_order": "none"}, "notes_on_the_results": {"notes": ["ε∞ is 2.71 and ε₀ is 7.33, and 1/ε∞ − 1/ε₀, as a mean over directions, is 0.232. The longitudinal polar modes that screen most lie between 17 and 139 meV. One mean stands for them only roughly.", "Electrons, at Γ: the conductivity mass is 0.50, and α uses ⟨√m⟩² = 0.51. Summed over the polar modes, α is 2.74, and with a mean phonon of 57 meV the length √(ħ/2mω) is 11.5 Å. The polaron is bound by 164 meV, and its mass is 0.88.", "Holes, at K: the conductivity mass is 3.7, and α uses ⟨√m⟩² = 4.5. Summed over the polar modes, α is 8.15, and with a mean phonon of 58 meV the length √(ħ/2mω) is 3.8 Å. The polaron is bound by 576 meV, and its mass is 450. With the band's anisotropy, the coupling is taken to add to the polaron's mass as α = 10.17 would in a round band. By direction and band, the masses run from about 1.8 to 9.7 or more, so one mass stands for them only roughly. The polaron's binding and mass are unsure, since so strongly coupled a carrier may well trap itself and hop, which a large polaron's model doesn't describe. None of these numbers for the holes counts as a value, since in r²SCAN another valley at M, or a flat stretch of the band, lies within 0.05 eV of their edge, and the model leaves that out."]}, "run_times": {"this_property": ["r²SCAN DFPT Γ-point phonons, permittivity and Born charges with their ground state (28 atoms, 48 k-points, further k-points of its own for the field's response): 81 s on 16 vCPUs (AMD EPYC).", "r²SCAN single point with band energies, 2 runs (28 atoms, 48 k-points): 18 s (bands at 42 k-points) and 24 s (bands at 56 k-points) on 16 vCPUs (AMD EPYC).", "r²SCAN single point with band energies, 2 runs (28 atoms, 48 k-points, bands at 5 k-points): 23 to 24 s each on 4 vCPUs (AMD EPYC).", "Together these used 36 vCPU-minutes."]}}